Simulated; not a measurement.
{"formula": "Tl3In2Br5", "space_group": "C2/m", "property": "refractive index and optical absorption", "method": {"name": "r²SCAN+rVV10 by independent particles, moved to HSE06's gap, without excitons, local fields, phonons or spin–orbit coupling", "program": "dft", "known_error": "In our tests on 54 crystals with direct gaps over 1.2 eV, it missed the refractive index measured below the gap by 3% on average, while Abbe numbers were about a quarter too high, and absorption near the edge was often only half the measured."}, "notes": ["The onsets share the error of HSE06's gap. In our tests on 150 semiconductors to which it gave 1 to 4 eV, HSE06 missed the measured gap by 0.3 eV on average, and was up to about 1 eV too narrow in ionic ones.", "In our tests on five halides of Tl or Pb, HSE06's gap with the coupling was 0.4 to 1.0 eV narrower than the measured one.", "Coordinates of k are in the reciprocal axes of the conventional cell.", "The remaining notes are on the crystal's structure and ground state.", "Without spin–orbit coupling, the gap in r²SCAN+rVV10 of a halide of Tl or Pb is typically about 10% too narrow.", "With spin–orbit coupling a gap in r²SCAN+rVV10 is usually too narrow, so it needn't be nearer the real one than the gap without."], "caution": "Some of these results are doubtful; see the notes after them.", "structure": {"cell": {"a": 15.438, "b": 4.658, "c": 11.379, "beta": 119.42}, "sites": [["Tl", "2a", 0, 0, 0], ["Tl", "4i", 0.2017, 0, 0.7998], ["In", "4i", 0.4009, 0, 0.5993], ["Br", "2c", 0, 0, 0.5], ["Br", "4i", 0.1992, 0, 0.3024], ["Br", "4i", 0.4004, 0, 0.1017]], "relaxed_in": "r²SCAN+rVV10", "starting_structure": "a calculated one from the Alexandria database"}, "values": {"refractive_index_at_long_wavelengths": 2.31, "electronic_permittivity": 5.32, "refractive_index_at_589_nm": 2.59, "refractive_index_at_589_nm_by_polarisation": {"at 9° from c": 2.58, "nearly perpendicular to the bc plane": 2.59, "along b": 2.6}, "birefringence_at_long_wavelengths": 0.004, "birefringence_at_589_nm": 0.018, "abbe_number": null, "onset_of_direct_absorption_at_1_per_μm_eV": 2.15, "onset_above_band_gap_eV": 0.04, "onset_of_direct_absorption_at_10_per_μm_eV": 3.1, "direct_absorption_at_589_nm_per_μm": 0, "efficiency_of_an_ideal_solar_cell_0.5_μm_thick_by_direct_absorption_percent": 18.8}, "ground_state": {"method": "r²SCAN+rVV10", "program": "dft", "energy_above_hull_meV_per_atom": 51, "magnetic_order": "none"}, "notes_on_the_results": {"notes": ["Every transition is moved up by 0.42 eV, which makes the least direct gap 2.12 eV, as in HSE06. That is also its band gap, to within 0.02 eV.", "The transition across r²SCAN+rVV10's least direct gap, at the zone-boundary point k = (0.5, 0.5, −0.5), is allowed: its Kane energy 2|p|²/m is 1.39 eV, as a mean over polarisations.", "The polarisations' onsets lie close together: their spread, from where one reaches 1 per μm to where all do, is 0.02 eV.", "Up to 9 eV, the mean ε₂, smoothed by 0.1 eV, has peaks of 10 at 5.4 eV, 4.8 at 6.9 eV and 3.5 at 8.3 eV.", "The mean index rises by 0.1542 from 656 to 486 nm, for an Abbe number of 10.3, which doesn't count, since the crystal absorbs at or near those wavelengths.", "Sunlight (AM1.5G) offers 12.2 mA/cm² above the band gap of 2.11 eV, of which a film 500 nm thick on a mirror, with no reflection at its front, absorbs 11.3. With only the radiative loss of a perfect absorber with that gap, a film's efficiency would be 18.8%.", "Spin–orbit coupling, which is left out, narrows the least direct gap by 0.15 eV, and may move the onsets by as much. The absorption at 589 nm could then be much stronger."]}, "run_times": {"this_property": ["HSE06 single point with band energies (10 atoms, 30 k-points, bands at 4 k-points): 14 s on 16 vCPUs (Intel Xeon).", "r²SCAN+rVV10 single point with independent-particle optics (10 atoms, 48 k-points, 12-point k-mesh for the optics, 111 bands, k·p interpolation between the k-points): 82 s on 4 vCPUs (Intel Xeon).", "r²SCAN+rVV10 single point with independent-particle optics (10 atoms, 48 k-points, 1 k-point for the optics, 21 empty bands): 38 s on 4 vCPUs (Intel Xeon).", "Together these used 12 vCPU-minutes."]}}